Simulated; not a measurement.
{"formula": "Pb4Zr3TiO12", "space_group": "I4mm", "property": "core-level shift in X-ray photoemission", "of": {"line": "Pb 4f", "reference": "lead, in space group 225"}, "method": {"name": "r²SCAN without spin–orbit coupling, with a core electron taken out of one atom in a supercell of 80 atoms, and the valence electrons relaxed (ΔSCF). Our own script subtracts the reference crystal's result", "program": "VASP 6.6.1, with our DFT code and pydefect 0.10.1 for a charged supercell's images", "known_error": "In our tests on 16 lines of oxides with a gap, 11 shifts were 0.4 to 1.5 eV above the measured ones, by 1.1 on average, and the others, which were Ti's and those of the narrow-gap Bi₂O₂Se, were up to 0.8 below them."}, "notes": ["The hole leaves the supercell charged. The screening part includes a correction of +0.35 eV for its periodic images, with the electrons' permittivity of 5.5 to 5.8 that our DFT code gives in r²SCAN.", "Counted from the valence band's top, as the known error's measurements of such crystals are too, a shift tells as much of that top as of the atom's charge. Counted from the Fermi level, as most spectra are, the line would lie higher by up to that top's real distance from the conduction band. The top is r²SCAN's, whose error differs between kinds of state, so a small shift between two crystals with unlike tops may be the functional's.", "A positive shift is a higher binding energy than the reference's. The initial-state part is from the level's depth in the ground state, and the screening part is positive where the hole is screened less well than in the reference. Satellites, vibrations and surfaces are left out.", "The level's depth is from the crystal's own cell, and the screening part from two runs of the supercell with the same settings, with the hole and without. There the hole's atom is a species of its own, and the others may have softer PAW files.", "The reference was calculated at its measured structure.", "The remaining notes are on the crystal's structure and ground state.", "The gap in r²SCAN is typically 20 to 30% too narrow, by our tests.", "With spin–orbit coupling a gap in r²SCAN is usually too narrow, so it needn't be nearer the real one than the gap without."], "values": {"binding_energy_from_the_valence_band_top_eV": 136.7, "binding_energy_shift_eV": -0.2, "initial_state_part_eV": -1.75, "screening_part_eV": 1.54, "counted_from": "the valence band's top", "reference_counted_from": "the Fermi level"}, "structure": {"cell": {"a": 8.148, "c": 8.56}, "sites": [["Pb", "8c", 0.2385, 0.2385, 0], ["Zr", "2a", 0, 0, 0.2901], ["Zr", "4b", 0, 0.5, 0.2836], ["Ti", "2a", 0, 0, 0.774], ["O", "2a", 0, 0, 0.0598], ["O", "2a", 0, 0, 0.57], ["O", "4b", 0, 0.5, 0.0535], ["O", "8d", 0.2405, 0, 0.8204], ["O", "8d", 0.2511, 0, 0.3276]], "relaxed_in": "r²SCAN", "starting_structure": "an ordered model of a disordered alloy, made by putting other elements into a structure from the Materials Project or the Crystallography Open Database and relaxing it with the learned potential PET-OMat"}, "ground_state": {"method": "r²SCAN", "program": "our DFT code", "energy_above_hull_meV_per_atom": 40, "magnetic_order": "none"}, "notes_on_the_results": {"notes": ["The remaining notes are on the crystal's structure and ground state.", "Another structure of this formula, one from the Materials Project in space group Pm, lies 9 meV per atom below the crystal."]}, "run_times": {"this_property": ["Our DFT code, r²SCAN DFPT permittivity and Born charges with their ground state (20 atoms, 4×4×4 k-mesh, further k-points of its own for the field's response): 21 s on 16 vCPUs (AMD EPYC).", "pydefect, image-charge correction: 2 s on 4 vCPUs (AMD EPYC).", "Its runs, timed or not, include those on its reference."]}}